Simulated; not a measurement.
{"formula": "Ba3IrIn3", "space_group": "C2/m", "property": "orbital make-up of the electronic states", "method": {"name": "r²SCAN, with Löwdin's projections of the states", "program": "our DFT code", "known_error": "In our tests on 61 crystals, our DFT code and VASP agreed within 0.05 eV on a centre and 1 point on a share nine times in ten, but another choice of orbitals often changes a share by 10 to 60% of itself, and typically moves a centre by 0.1 eV, or by 0.3 for an early metal's d and 0.7 for a metal's p."}, "notes": ["Our DFT code projects the states on free atoms' orbitals, made orthogonal by Löwdin's method, and our own script averages over energy, so counts and shares are approximate.", "A shell's centre is the mean energy of the middle 80% of its filled states, over all its element's atoms, and its marks are the means around their 10% and 90% points. Its count includes its share of the bonds, so a formally empty shell has one too.", "Energies are from the Fermi level, and states are counted down to −12 eV, or −17 for Ba 5p, In 5s and In 5p. A shell may have gaps between its marks, so its centre is a mean and needn't be a level. Weight in a distant band can pull a mark far out, and the centre too.", "Densities of states are of both spins, and are converged to about 5%, except beside narrow peaks and in dips. Those at the Fermi level are averaged over about 0.1 eV, so beside a steep edge they take in its tail.", "The rest of the states lies in shells that aren't named, such as most elements' outer s, or in no orbital, as between the atoms. Most metals' empty p shells aren't projected on, so their neighbours' counts and shares take in part of that weight.", "The empty d shell of Ba is projected on for the shares, and not for the counts.", "The d shell of Ba is wide enough to take in part of the neighbours' states, so its weight at the Fermi level can be too high.", "These states are calculated without spin–orbit coupling, which would split Ba 5p, In 5p and Ir 5d."], "values": {"filled_shells": {"Ba 5p": {"electrons_per_atom": 5.9, "centre_eV": -13.99, "lower_mark_eV": -14.4, "upper_mark_eV": -13.7}, "Ir 5d": {"electrons_per_atom": 8.4, "centre_eV": -1.96, "lower_mark_eV": -3.0, "upper_mark_eV": -1.0}, "In 5s": {"electrons_per_atom": 1.5, "centre_eV": -5.22, "lower_mark_eV": -6.9, "upper_mark_eV": -2.4}, "In 5p": {"electrons_per_atom": 2.5, "centre_eV": -1.69, "lower_mark_eV": -6.4, "upper_mark_eV": -0.3}}, "states_at_the_fermi_level_per_eV_per_atom": 0.61, "mean_states_per_eV_per_atom_in_ranges_from_the_fermi_level": {"−1.5 to 0 eV": 0.69, "−0.3 to 0 eV": 0.68, "0 to 0.3 eV": 0.68, "0 to 1.5 eV": 0.77}, "shares_at_the_fermi_level_percent": {"In 5p": 45, "Ba 5d": 33, "Ir 5d": 12, "In 5s": 3, "the rest": 8}, "states_at_the_fermi_level_per_eV_per_atom_of_its_element": {"Ba 5d": 0.46, "Ir 5d": 0.5, "In 5s": 0.04, "In 5p": 0.63}}, "structure": {"cell": {"a": 13.361, "b": 4.362, "c": 17.381, "beta": 107.43}, "sites": [["Ba", "4i", 0.0214, 0, 0.3946], ["Ba", "4i", 0.1175, 0, 0.9187], ["Ba", "4i", 0.2436, 0, 0.251], ["Ir", "4i", 0.3003, 0, 0.622], ["In", "4i", 0.3076, 0, 0.4606], ["In", "4i", 0.401, 0, 0.9204], ["In", "4i", 0.4682, 0, 0.762]], "relaxed_in": "r²SCAN", "starting_structure": "a calculated one from the Alexandria database"}, "ground_state": {"method": "r²SCAN", "program": "our DFT code", "energy_above_hull_meV_per_atom": 72, "magnetic_order": "none"}, "notes_on_the_results": {"notes": ["Within 1.5 eV of the Fermi level the density of states, per eV and atom and averaged over about 0.1 eV, is highest (0.98) at +1.15 eV. Within 1.5 eV of the Fermi level it is lowest (0.48) at −1.05 eV."]}, "run_times": {"this_property": ["Our DFT code, r²SCAN single point with density of states, 2 runs (14 atoms, 9×9×9 k-mesh, 16×16×16 k-mesh for the density of states): 5.8 to 6.3 min each on 16 vCPUs (AMD EPYC).", "Of these, the runs added for the analysis of the shells (methods run: r²SCAN) used 1.7 vCPU-hours.", "Of these, the runs added for the analysis of the Fermi level (methods run: r²SCAN) used 94 vCPU-minutes.", "A calculation may also rest on runs that weren't added for it."]}}